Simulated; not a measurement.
{"reaction": "BiH2(NEtMe) → BiH3 + MeN=CHMe", "what": "β-Hydride elimination from NEtMe in (ethylmethylamido)dihydridobismuth, in the gas", "ligands": {"NEtMe": "ethylmethylamido"}, "about": "Each species is calculated as one uncharged molecule in vacuum, in its lowest form found, whatever its form in a real solid, liquid or vapour. Molecules are chosen to fill series, and some have never been made.", "series": ["β-Hydride elimination from NEtMe in MH2(NEtMe), in the gas", "β-Hydride elimination from X in BiH2X, in the gas"], "method": {"program": "The DFT code, in Gaussian basis sets, with all electrons and scalar relativity (X2C).", "structures": "Shapes, conformers and spins were searched with the learned potential OrbMol-v2. The lowest few of each spin were then relaxed in PBE0-D3(BJ), which also gave the harmonic vibrations. That used x2c-TZVPPall on C and H, and the energies' basis on other atoms.", "energies": "Single points on those structures, each with a search for lower electronic states, in x2c-TZVPPall (quadruple zeta from K on) with added diffuse functions, and with no counterpoise correction. Open shells are unrestricted, and so is a singlet where that lowers it. Each species has the spin that is lowest in ωB97M-V, which is the main method. ωB97M(2) is a double hybrid.", "CCSD(T)": "On restricted Hartree–Fock orbitals, in x2c-TZVPPall, plus MP2's change on going to x2c-QZVPPall with added diffuse functions. Hf to Hg instead have cc-pwCVTZ-PP and cc-pwCVQZ-PP, with core potentials. The valence is correlated, with any shells just under it, and the rest is frozen. It isn't extrapolated to a complete basis.", "thermal_terms": "An ideal gas at 1 bar, of rigid rotors with PBE0-D3(BJ)'s unscaled harmonic vibrations. The entropy of modes under about 100 cm⁻¹ is damped by Grimme's formula. Only one conformer counts, so entropies and free energies of floppy molecules are rough. All the methods share these terms, and the spin–orbit shift.", "charges_and_bond_orders": "Intrinsic charges and spin populations come from the DFT code's own form of intrinsic atomic orbitals, and bond orders are Wiberg–Mayer indices in similar orbitals.", "spin_orbit_coupling": "Its shift is that of self-consistent two-component PBE0, in a triple-zeta basis with spin–orbit core potentials on heavy atoms. A light degenerate radical has its first-order lowering instead, and a free F, Cl or Br atom has its hydride's shift plus that lowering (an atom's from the DFT code's built-in PBE atom)."}, "check_against_measurements": "This kind of step is unchecked, as the check had no such case. On 16 measured enthalpies of reductive elimination (of H2, CH4, SiH4 or a halogen, mostly from groups 13 and 14), ωB97M-V is off by a mean of 11 kJ/mol (3.7%), and passes the marks that were set beforehand.", "check_of_the_search": "Of 139 random reactions that were searched again, with 2.5 times the effort and other random starts, 0 of 263 species and 2 of 32 saddles came out over 4 kJ/mol lower. The largest fall in a barrier was 41 kJ/mol (13%). The reaction enthalpies moved by a mean of 0.1 kJ/mol (0.04%). That leaves out 1 whose repeat hadn't ended.", "products_less_reactants": {"enthalpy_at_298_K_kJ_per_mol": {"ωB97M-V": 43.3, "PBE0-D3(BJ)": 51.4, "r²SCAN-D4": 46.2, "ωB97M(2)": 49.3, "CCSD(T)": 47.7}, "agreement": "The 5 values agree on its sign. They span 8 kJ/mol, or 19% of ωB97M-V's.", "its_parts_kJ_per_mol": {"ωB97M-V electronic energy": 61.8, "spin–orbit shift": -0.4, "PBE0-D3(BJ) zero-point energy": -21.4, "heating to 298 K": 3.3}, "PBE0-D3(BJ)_entropy_at_298_K_J_per_mol_K": 153, "ωB97M-V_Gibbs_energy_at_1_bar_kJ_per_mol": {"298 K": -2, "500 K": -34, "700 K": -65}, "D3(BJ)_dispersion's_part_of_PBE0's_value_kJ_per_mol": 14.3}, "barrier": {"path": "One step, in the reactant's spin, in which a hydrogen moves from the ligand's β carbon to the centre, through a four-membered ring. No other mechanism was searched, and one may be faster.", "search": "This one came from a further search with that potential, and was refined in PBE0-D3(BJ). It was followed downhill to both sides in PBE0-D3(BJ) too.", "check_against_measurements": "This reaction counts as unchecked, as the check had too few cases like it. A check on 9 measured activation energies (of β-hydride elimination from alkyls of B, Al and Ga, and of the decay of SiH4, Si2H6 and GeH4) missed its marks, as only 5 gave a saddle in PBE0. With ωB97M-V added for such saddles, 9 of the same cases give one, and ωB97M-V is off by a mean of 10 kJ/mol (6.3%), and most on Si2H6, whose saddle lies under its products. Its changes between like molecules are 83% off, and too few are clear for a verdict.", "from_the_separate_reactants_to_the_saddle_without_tunnelling": {"enthalpy_at_298_K_kJ_per_mol": {"ωB97M-V": 245.0, "PBE0-D3(BJ)": 235.3, "r²SCAN-D4": 227.7, "ωB97M(2)": 250.1, "CCSD(T)": 249.7}, "agreement": "The 5 values agree on its sign. They span 22 kJ/mol, or 9% of ωB97M-V's.", "its_parts_kJ_per_mol": {"ωB97M-V electronic energy": 265.6, "spin–orbit shift": -1.5, "PBE0-D3(BJ) zero-point energy": -18.3, "heating to 298 K": -0.7}, "PBE0-D3(BJ)_entropy_at_298_K_J_per_mol_K": -5, "ωB97M-V_Gibbs_energy_at_1_bar_kJ_per_mol": {"298 K": 247, "500 K": 247, "700 K": 247}, "D3(BJ)_dispersion's_part_of_PBE0's_value_kJ_per_mol": 0.0}, "saddle_in_PBE0-D3(BJ)": {"imaginary_wavenumber_cm⁻¹": 1288, "breaking": [{"bond": "C–H", "length_Å": 1.397, "order": 0.45}, {"bond": "Bi–N", "length_Å": 2.485, "order": 0.28}], "forming": [{"bond": "Bi–H", "length_Å": 2.015, "order": 0.35}], "moving_hydrogen's_intrinsic_charge_e": -0.07, "centre's_intrinsic_charge_e": 0.74, "atoms_Å": "Bi 0.000 0.000 0.000; H 1.460 0.602 0.857; H -0.955 0.812 1.377; C 1.040 -2.259 2.326; C 0.521 -2.461 0.926; N 1.315 -2.105 -0.112; C 0.962 -2.769 -1.337; H 1.712 -3.092 2.551; H 0.234 -2.254 3.061; H 1.611 -1.336 2.406; H -0.633 -1.672 0.930; H -0.054 -3.399 0.833; H -0.049 -2.495 -1.709; H 0.965 -3.864 -1.234; H 1.671 -2.508 -2.126"}}, "rates": {"method": "Transition-state theory for this one path, with no tunnelling or recrossing. It's capped where the step or its reverse would outrun the collisions of hard spheres 5 Å across. It's the forward rate alone, in the high-pressure limit, so a small molecule at a reactor's pressure can be far slower, and a surface far faster. The rates aren't checked against measurements, and an error of 10 kJ/mol changes one 8-fold at 300 °C. The methods share their entropies, whose error can be tenfold too, and isn't in the spread.", "200 °C": {"log10_of_the_rate_per_s": {"ωB97M-V": -14.3, "PBE0-D3(BJ)": -13.2, "r²SCAN-D4": -12.4, "ωB97M(2)": -14.8, "CCSD(T)": -14.8}, "spread_across_methods_in_powers_of_ten": 2.5, "in_ωB97M-V": {"set_by": "the saddle", "ΔH_kJ_per_mol": 245, "log10_of_the_prefactor_of_exp(−ΔH/RT)_per_s": 12.8}}, "300 °C": {"log10_of_the_rate_per_s": {"ωB97M-V": -9.4, "PBE0-D3(BJ)": -8.6, "r²SCAN-D4": -7.9, "ωB97M(2)": -9.9, "CCSD(T)": -9.9}, "spread_across_methods_in_powers_of_ten": 2.0, "in_ωB97M-V": {"set_by": "the saddle", "ΔH_kJ_per_mol": 245, "log10_of_the_prefactor_of_exp(−ΔH/RT)_per_s": 12.9}}, "400 °C": {"log10_of_the_rate_per_s": {"ωB97M-V": -6.0, "PBE0-D3(BJ)": -5.3, "r²SCAN-D4": -4.7, "ωB97M(2)": -6.4, "CCSD(T)": -6.4}, "spread_across_methods_in_powers_of_ten": 1.7, "in_ωB97M-V": {"set_by": "the saddle", "ΔH_kJ_per_mol": 245, "log10_of_the_prefactor_of_exp(−ΔH/RT)_per_s": 13.0}}}, "species": [{"species": "BiH2(NEtMe)", "name": "(ethylmethylamido)dihydridobismuth", "formula": "C3H10BiN", "spin": "singlet", "starts_relaxed": {"by the learned potential": 32, "by DFT, until clearly higher": 3}, "in_PBE0-D3(BJ)": {"bonds_to_the_centre": [{"ligand": "H", "count": 1, "distances_Å": {"Bi–H": 1.81}, "bond_order": 0.93, "relaxed_force_constant_N_per_m": 177, "ligand's_intrinsic_charge_e": -0.14}, {"ligand": "H", "count": 1, "distances_Å": {"Bi–H": 1.788}, "bond_order": 0.97, "relaxed_force_constant_N_per_m": 196, "ligand's_intrinsic_charge_e": -0.11}, {"ligand": "NEtMe", "count": 1, "distances_Å": {"Bi–N": 2.153}, "bond_order": 0.86, "relaxed_force_constant_N_per_m": 205, "ligand's_intrinsic_charge_e": -0.32}], "angles_degrees": {"H–Bi–H": [90], "H–Bi–N": [90, 95]}, "centre's_charge_e": {"intrinsic": 0.57, "Bader": 1.06}, "dipole_moment_D": 0.98, "highest_filled_level_eV": -6.13, "orbital_gap_eV": 5.44, "zero_point_energy_kJ_per_mol": 321.0, "entropy_at_298_K_J_per_mol_K": 382, "strongest_harmonic_infrared_bands_[cm⁻¹,km/mol]": [[1741, 258], [1824, 241], [2918, 83], [2945, 87], [3112, 56]], "atoms_Å": "Bi 0.000 0.000 0.000; H 0.446 -1.716 0.367; H 1.402 0.558 0.959; C -3.351 0.348 0.354; C -2.628 -0.285 1.525; N -1.284 0.224 1.714; C -0.709 -0.287 2.938; H -2.895 0.083 -0.605; H -4.388 0.011 0.319; H -3.341 1.435 0.441; H -2.651 -1.386 1.427; H -3.187 -0.061 2.444; H -0.595 -1.384 2.948; H 0.274 0.153 3.111; H -1.354 -0.016 3.784"}}, {"species": "BiH3", "name": "bismuth trihydride", "formula": "H3Bi", "spin": "singlet", "starts_relaxed": {"by the learned potential": 16, "by DFT, until clearly higher": 3}, "in_PBE0-D3(BJ)": {"bonds_to_the_centre": [{"ligand": "H", "count": 3, "distances_Å": {"Bi–H": 1.785}, "bond_order": 0.99, "relaxed_force_constant_N_per_m": 199, "ligand's_intrinsic_charge_e": -0.1}], "angles_degrees": {"H–Bi–H": [90]}, "centre's_charge_e": {"intrinsic": 0.28, "Bader": 0.84}, "dipole_moment_D": 1.04, "highest_filled_level_eV": -7.7, "orbital_gap_eV": 7.14, "zero_point_energy_kJ_per_mol": 46.7, "entropy_at_298_K_J_per_mol_K": 241, "strongest_harmonic_infrared_bands_[cm⁻¹,km/mol]": [[755, 44], [775, 25], [1829, 207], [1839, 478]], "atoms_Å": "Bi 0.000 0.000 0.000; H 1.540 -0.833 -0.344; H 0.886 1.495 0.410; H 0.079 -0.530 1.702"}}, {"species": "MeN=CHMe", "name": "N-methylethanimine", "formula": "C3H7N", "smiles": "CC=NC", "spin": "singlet"}], "run_times": ["search over shapes, conformers and spins, with the learned potential OrbMol-v2, 3 runs (4 to 15 atoms): 15 to 51 s each on 4 vCPUs (AMD EPYC).", "PBE0-D3(BJ) relaxations and vibrations, in the DFT code (15 atoms): 230 s on 8 vCPUs (AMD EPYC).", "single points in four functionals, with PBE0's charges and bond orders, in the DFT code, 2 runs (15 atoms): 126 to 170 s each on 8 vCPUs (AMD EPYC).", "PBE0-D3(BJ) relaxations and vibrations, in the DFT code, 2 runs (4 to 11 atoms): 15 to 51 s each on 4 vCPUs (AMD EPYC).", "single points in four functionals, with PBE0's charges and bond orders, in the DFT code, 2 runs (4 to 11 atoms): 17 to 34 s each on 4 vCPUs (AMD EPYC).", "PBE0 single points without and with spin–orbit coupling, in the DFT code, 4 runs (4 to 15 atoms): 3 to 14 s each on 4 vCPUs (AMD EPYC).", "CCSD(T) in a triple-zeta basis, and MP2 in a quadruple-zeta one, in the DFT code, 2 runs (15 atoms): 95 to 108 s each on 16 vCPUs (AMD EPYC, Intel Xeon).", "CCSD(T) in a triple-zeta basis, and MP2 in a quadruple-zeta one, in the DFT code, 2 runs (4 to 11 atoms): 10 to 12 s each on 8 vCPUs (AMD EPYC).", "search for the saddle point, with the learned potential OrbMol-v2 (15 atoms): 354 s on 4 vCPUs (AMD EPYC).", "PBE0-D3(BJ) saddle search and vibrations, in the DFT code (15 atoms): 822 s on 8 vCPUs (Intel Xeon)."]}